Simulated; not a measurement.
{"material": "amorphous SiO₂/largely crystalline HfO₂ with an oxide layer of 75% Be and 25% Th", "family": "dipole layers between amorphous silica and largely crystalline hafnia", "design": {"dopant": "Be", "codopant": "Th", "share": 25}, "added_cations_1e14_per_cm2": {"Be": 5.44, "Th": 1.81}, "method": "Learned potentials made this structure. NEP89 quenched the two films, and PET-MAD relaxed them, and then, with every mass set to 25 u, melted the middle of the stack at 5000 K, held it at 3200 K for 4.5 ps, cooled it to 1400 K in 9 ps and then to 100 K, and relaxed it. r²SCAN at 500 eV (PAW, Γ point, dipole correction) then relaxed it for up to 12 steps, towards 0.12 eV/Å. Atoms tagged 0 stayed where the potentials put them, and those tagged 2 moved as one body. The undoped stacks' and crystalline oxides' values were calculated beforehand in the DFT code, with the same PAW files. A threshold shift is the vacuum step of a blank, which is the same stack with a layer of HfO₂, less this stack's.", "check_against_measurements": "This method missed its check: for six elements, differences between mean shifts were 0.32 V off, where 0.25 was allowed and predicting no change gives 0.44. That supports a large change's direction, and not its size. The other quantities are unchecked. No measured shift was compared for Be. No measured shift was compared for Th.", "limits": "There is no silicon channel, gate metal or fixed charge, and the layer was put at the interface by hand. The potentials have no explicit long-range electrostatics. PET-MAD's energies favour large dipoles more than r²SCAN's do, so it probably exaggerates differences between layers. The slab's free faces can set its gap. The melt's height is fixed by an assumed volume for each oxide, which the added thickness mostly repeats.", "note": "This is one small glass. Its step scatters from glass to glass by 0.6 to 1.2 V, depending on the layer, so only the mean of many is a prediction. A state's shares are as the DFT code divides it among the atoms, and another division would give other shares.", "zero_of_the_shifts": "The blank only adds HfO₂ to HfO₂, which should shift nothing, yet its vacuum step lies 0.26 ± 0.05 V from that of the stack with no layer, for an unknown cause. So the zero of these shifts is unsure by about that much, and those from the blank were mostly more negative than the measured ones. This layer's mean shift is negative from the blank and positive from the stack with no layer, so the calculation doesn't show which way it moves a threshold.", "threshold_shift_of_all_cells_V": {"mean": -0.109, "standard_error": 0.065, "cells": 127, "mean_from_the_stack_with_no_layer": 0.157}, "r2SCAN": {"vacuum_step_hafnia_less_silica_eV": -1.404, "slab_gap_eV": 4.195, "highest_filled_state_shares": {"Si": 0.01, "O": 0.95, "Hf": 0.04, "Be": 0.0, "Th": 0.0}, "lowest_empty_state_shares": {"Si": 0.0, "O": 0.47, "Hf": 0.45, "Be": 0.0, "Th": 0.08}, "threshold_shift_V": -0.123, "largest_force_left_eV_per_angstrom": 0.068, "dopants": {"Be": {"effective_coordination_number": 3.19, "oxygen_bond_angstrom": 1.592, "share_of_its_oxygens_on_Si": 0.71, "share_of_its_oxygens_on_Hf": 0.29}, "Th": {"effective_coordination_number": 5.49, "oxygen_bond_angstrom": 2.328, "share_of_its_oxygens_on_Si": 0.25, "share_of_its_oxygens_on_Hf": 0.83}}, "Si_O_Si_bridges": 40, "oxygens_on_one_Si": 16, "O_O_bonds": 0}, "structure_from_the_learned_potentials": {"cell_angstrom": [10.5, 10.5, 28.0], "elements": "Si Si O O Si O Si O Si Si O O O O O O Si O O Si O O Si O O O O O Si O O O O Si O O Si Si O O Si O Si Si O O Si Si O O O O O O Si O O O O O O O Si O O Si O Si Si O O Si O O O Hf Hf O Hf Hf O Hf Hf O O O O O O Hf O O O O O O O O O Hf Hf O O O Hf Hf O O O Hf O O O O Hf O Hf O O Hf Hf O Hf Hf Hf Hf O O O O O Hf O Hf O O O O O Hf O O O Hf Be O Be Th O Be O O O O O Th Be O O Be O Be", "tags": "101011110001111000100001101100000001100111100011101010011100011000010001112212221112122122111221222121121112122221211122121121211122221121211122111111111111111111", "positions_angstrom": [[10.055, 5.137, 10.897], [3.743, 7.962, 6.159], [8.474, 8.601, 14.371], [6.683, 7.696, 8.054], [8.436, 8.978, 12.796], [1.418, 7.967, 9.432], [2.527, 1.105, 12.844], [2.698, 5.616, 9.198], [7.82, 4.75, 7.212], [2.595, 2.684, 7.488], [5.491, 1.182, 6.325], [9.585, 10.12, 12.604], [1.299, 5.512, 14.766], [1.684, 10.405, 12.103], [5.185, 0.556, 11.078], [7.615, 5.301, 8.73], [2.109, 6.927, 8.468], [10.08, 1.79, 8.324], [6.463, 6.617, 10.516], [6.416, 6.373, 8.938], [4.412, 10.348, 8.287], [3.906, 3.559, 7.807], [4.159, 0.345, 6.751], [6.704, 1.614, 13.445], [6.209, 9.355, 9.91], [9.396, 4.462, 7.048], [0.6, 5.315, 12.149], [5.121, 2.972, 12.512], [6.806, 7.455, 6.442], [1.114, 6.364, 7.336], [6.284, 1.548, 8.822], [2.072, 2.208, 8.924], [2.573, 7.153, 5.306], [4.028, 4.717, 8.928], [5.128, 5.672, 8.275], [0.06, 3.873, 9.982], [10.299, 8.012, 9.492], [6.64, 1.864, 7.256], [7.368, 5.939, 6.186], [8.578, 5.044, 11.648], [0.173, 10.436, 11.456], [8.466, 7.674, 11.909], [7.454, 1.152, 14.846], [9.496, 8.738, 6.514], [3.752, 9.564, 5.859], [1.523, 3.654, 6.815], [0.177, 5.104, 13.711], [0.508, 2.355, 9.528], [4.278, 4.044, 10.367], [0.493, 5.216, 5.119], [5.044, 6.378, 14.623], [6.892, 3.44, 6.979], [0.117, 8.32, 16.507], [9.544, 8.254, 8.075], [1.056, 6.641, 5.744], [9.938, 6.502, 10.004], [10.172, 9.37, 10.339], [0.145, 1.416, 10.793], [3.296, 7.754, 7.723], [2.926, 1.389, 6.598], [8.011, 1.134, 6.859], [6.977, 9.688, 12.523], [3.799, 3.626, 11.848], [10.473, 7.84, 5.562], [5.292, 7.533, 5.826], [9.605, 1.288, 6.83], [10.063, 10.273, 6.449], [5.503, 0.262, 9.431], [0.107, 3.94, 6.111], [7.954, 8.522, 5.972], [10.096, 2.412, 5.722], [5.765, 9.438, 11.484], [5.234, 8.223, 16.978], [8.29, 0.638, 17.995], [1.905, 4.116, 21.064], [8.624, 0.615, 22.446], [9.064, 7.297, 15.65], [4.623, 7.621, 20.871], [3.378, 0.617, 22.456], [6.039, 2.366, 21.346], [5.788, 9.335, 19.246], [2.036, 9.196, 16.702], [10.196, 0.576, 18.603], [9.875, 4.119, 20.86], [0.44, 2.91, 16.158], [9.874, 0.618, 20.864], [4.674, 2.37, 22.822], [0.386, 9.36, 19.235], [4.624, 0.621, 20.868], [0.791, 5.867, 21.346], [8.181, 8.0, 17.637], [2.856, 8.084, 15.197], [5.744, 2.416, 19.31], [9.872, 7.618, 20.861], [1.904, 7.619, 21.066], [6.955, 2.385, 15.791], [9.922, 2.37, 22.82], [7.482, 9.368, 22.87], [7.481, 5.863, 22.875], [2.321, 1.942, 16.008], [6.038, 9.367, 21.348], [9.046, 1.294, 14.855], [5.673, 0.742, 17.475], [2.231, 2.367, 22.881], [6.783, 9.465, 17.469], [7.037, 2.327, 17.7], [6.766, 10.233, 15.422], [2.232, 9.368, 22.88], [3.347, 0.149, 15.963], [3.376, 7.617, 22.458], [7.153, 0.617, 21.054], [4.624, 4.124, 20.87], [1.904, 0.617, 21.068], [0.539, 2.248, 19.223], [0.791, 2.367, 21.349], [0.759, 5.838, 19.282], [3.303, 5.368, 14.671], [3.569, 5.758, 18.355], [9.923, 9.363, 22.82], [8.627, 7.614, 22.447], [7.396, 5.618, 17.787], [7.48, 2.365, 22.869], [4.283, 0.73, 18.812], [0.076, 7.515, 18.461], [0.79, 9.366, 21.349], [4.173, 7.671, 18.68], [7.154, 4.117, 21.056], [4.027, 0.62, 13.328], [9.354, 6.008, 14.086], [3.302, 2.44, 18.164], [7.15, 7.615, 21.062], [3.376, 4.117, 22.457], [9.922, 5.864, 22.817], [8.627, 4.114, 22.445], [2.047, 7.626, 17.986], [8.403, 3.812, 18.177], [4.673, 5.868, 22.832], [3.259, 9.581, 18.486], [2.23, 5.868, 22.877], [4.461, 4.101, 18.71], [9.543, 5.974, 17.354], [6.022, 6.066, 19.187], [4.675, 9.37, 22.826], [6.036, 5.865, 21.353], [8.456, 4.718, 13.282], [1.024, 0.491, 17.093], [6.372, 3.181, 13.38], [0.173, 4.099, 18.061], [2.724, 2.395, 11.84], [6.395, 5.635, 14.708], [3.359, 3.66, 15.626], [7.308, 6.162, 15.88], [5.959, 4.181, 17.399], [6.997, 4.516, 13.785], [3.337, 4.822, 12.814], [4.704, 8.98, 14.561], [10.016, 2.48, 14.838], [1.694, 1.604, 14.15], [9.836, 3.685, 13.798], [5.264, 1.386, 12.61], [4.704, 8.601, 12.311], [7.761, 6.471, 11.308]]}, "structure_after_r2SCAN": {"cell_angstrom": [10.5, 10.5, 28.0], "elements": "Si Si O O Si O Si O Si Si O O O O O O Si O O Si O O Si O O O O O Si O O O O Si O O Si Si O O Si O Si Si O O Si Si O O O O O O Si O O O O O O O Si O O Si O Si Si O O Si O O O Hf Hf O Hf Hf O Hf Hf O O O O O O Hf O O O O O O O O O Hf Hf O O O Hf Hf O O O Hf O O O O Hf O Hf O O Hf Hf O Hf Hf Hf Hf O O O O O Hf O Hf O O O O O Hf O O O Hf Be O Be Th O Be O O O O O Th Be O O Be O Be", "tags": "101011110001111000100001101100000001100111100011101010011100011000010001112212221112122122111221222121121112122221211122121121211122221121211122111111111111111111", "positions_angstrom": [[10.021, 5.156, 10.865], [3.743, 7.962, 6.159], [8.402, 8.7, 14.323], [6.683, 7.696, 8.054], [8.346, 9.036, 12.747], [1.419, 7.961, 9.44], [2.461, 1.157, 12.788], [2.694, 5.61, 9.19], [7.82, 4.75, 7.212], [2.595, 2.684, 7.488], [5.491, 1.182, 6.325], [9.455, 10.208, 12.524], [1.18, 5.581, 14.754], [1.604, 10.432, 12.108], [5.121, 0.578, 11.043], [7.615, 5.301, 8.73], [2.109, 6.927, 8.468], [10.08, 1.79, 8.324], [6.432, 6.628, 10.511], [6.416, 6.373, 8.938], [4.412, 10.348, 8.287], [3.906, 3.559, 7.807], [4.159, 0.345, 6.751], [6.673, 1.642, 13.318], [6.196, 9.374, 9.899], [9.396, 4.462, 7.048], [0.543, 5.351, 12.13], [5.008, 3.004, 12.554], [6.806, 7.455, 6.442], [1.114, 6.364, 7.336], [6.284, 1.548, 8.822], [2.072, 2.208, 8.924], [2.573, 7.153, 5.306], [4.028, 4.717, 8.928], [5.128, 5.672, 8.275], [0.052, 3.902, 9.952], [10.302, 8.028, 9.487], [6.64, 1.864, 7.256], [7.368, 5.939, 6.186], [8.535, 5.075, 11.597], [0.109, 10.48, 11.429], [8.426, 7.73, 11.869], [7.357, 1.207, 14.755], [9.496, 8.738, 6.514], [3.752, 9.564, 5.859], [1.523, 3.654, 6.815], [0.082, 5.159, 13.681], [0.505, 2.38, 9.517], [4.288, 4.06, 10.37], [0.493, 5.216, 5.119], [4.942, 6.443, 14.53], [6.892, 3.44, 6.979], [-0.006, 8.412, 16.422], [9.544, 8.254, 8.075], [1.056, 6.641, 5.744], [9.909, 6.528, 9.991], [10.175, 9.397, 10.314], [0.108, 1.462, 10.784], [3.296, 7.754, 7.723], [2.926, 1.389, 6.598], [8.011, 1.134, 6.859], [6.84, 9.665, 12.532], [3.726, 3.666, 11.829], [10.473, 7.84, 5.562], [5.292, 7.533, 5.826], [9.605, 1.288, 6.83], [10.063, 10.273, 6.449], [5.49, 0.278, 9.423], [0.107, 3.94, 6.111], [7.954, 8.522, 5.972], [10.096, 2.412, 5.722], [5.669, 9.441, 11.442], [5.109, 8.329, 16.881], [8.14, 0.756, 17.878], [1.734, 4.247, 20.956], [8.454, 0.746, 22.338], [8.964, 7.37, 15.569], [4.453, 7.751, 20.763], [3.207, 0.748, 22.348], [5.868, 2.497, 21.238], [5.641, 9.47, 19.143], [1.904, 9.283, 16.603], [10.051, 0.698, 18.477], [9.705, 4.25, 20.752], [0.32, 2.976, 16.088], [9.704, 0.749, 20.756], [4.503, 2.501, 22.714], [0.22, 9.492, 19.134], [4.453, 0.752, 20.76], [0.621, 5.998, 21.238], [8.045, 8.11, 17.536], [2.74, 8.118, 15.133], [5.6, 2.542, 19.192], [9.702, 7.749, 20.753], [1.734, 7.75, 20.958], [6.799, 2.464, 15.644], [9.752, 2.5, 22.712], [7.312, 9.499, 22.762], [7.311, 5.994, 22.767], [2.211, 2.013, 15.938], [5.868, 9.498, 21.24], [8.947, 1.352, 14.825], [5.534, 0.854, 17.359], [2.061, 2.498, 22.773], [6.661, 9.584, 17.38], [6.881, 2.441, 17.561], [6.659, 10.306, 15.345], [2.062, 9.498, 22.772], [3.217, 0.223, 15.87], [3.206, 7.748, 22.35], [6.983, 0.748, 20.946], [4.453, 4.255, 20.762], [1.733, 0.748, 20.96], [0.378, 2.367, 19.115], [0.62, 2.498, 21.242], [0.608, 5.96, 19.194], [3.187, 5.462, 14.618], [3.444, 5.867, 18.2], [9.752, 9.494, 22.712], [8.457, 7.744, 22.339], [7.25, 5.718, 17.679], [7.31, 2.495, 22.761], [4.153, 0.837, 18.703], [-0.06, 7.639, 18.382], [0.62, 9.497, 21.241], [4.037, 7.783, 18.572], [6.984, 4.248, 20.948], [3.955, 0.653, 13.265], [9.253, 6.07, 14.016], [3.151, 2.54, 18.068], [6.98, 7.746, 20.954], [3.206, 4.248, 22.349], [9.752, 5.995, 22.709], [8.456, 4.245, 22.337], [1.917, 7.74, 17.916], [8.264, 3.907, 18.035], [4.503, 5.999, 22.724], [3.129, 9.692, 18.379], [2.06, 5.998, 22.769], [4.317, 4.214, 18.585], [9.406, 6.083, 17.283], [5.872, 6.174, 19.081], [4.505, 9.5, 22.718], [5.866, 5.996, 21.245], [8.372, 4.759, 13.223], [0.892, 0.578, 16.991], [6.299, 3.214, 13.352], [0.034, 4.226, 17.958], [2.662, 2.425, 11.759], [6.291, 5.7, 14.615], [3.234, 3.774, 15.592], [7.193, 6.255, 15.775], [5.817, 4.295, 17.268], [6.909, 4.575, 13.709], [3.219, 4.863, 12.771], [4.592, 9.018, 14.475], [9.899, 2.548, 14.795], [1.635, 1.71, 14.07], [9.727, 3.747, 13.758], [5.201, 1.422, 12.557], [4.568, 8.615, 12.221], [7.742, 6.507, 11.278]]}, "run_times": ["melt and quench of 2 cells with the learned potential PET-MAD, 64 runs (162 atoms): 2,350 to 7,315 s each on 4 vCPUs (AMD EPYC, Intel Xeon).", "r²SCAN relaxation, 128 runs (162 atoms): 141 to 1,270 s each on 16 vCPUs (AMD EPYC, Intel Xeon).", "HSE06 single point, 4 runs (162 atoms): 645 to 1,052 s each on 16 vCPUs (AMD EPYC, Intel Xeon)."]}